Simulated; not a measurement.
{"property": "how strain changes a point defect's energies", "host": "fcc Cu", "formula": "Cu", "defect": "Pt on a site of Cu", "symbol": "Pt_Cu", "method": "Plane-wave PAW DFT, in a supercell of 108 sites with 6×6×6 k-points, Methfessel–Paxton smearing of 0.2 eV and the defect's own symmetry, at 0 K and without vibrations, dispersion or spin–orbit coupling. It started on that site and was rattled and relaxed, and no other site was searched. PBEsol relaxed the atoms to 0.005 eV/Å without strain, and to 0.01 at each strain of the series. r²SCAN and RPBE each moved the atoms again, without strain. Each method has its own lattice and elastic constants, and its cutoff's middle is 390 eV in PBEsol, 570 eV in r²SCAN and 390 eV in RPBE. Each relaxed cell was searched for lower electronic states of that symmetry. A strained one starts from the unstrained structure and magnetic order, so another form may come lower under strain. Dipoles come from the stress less the perfect supercell's, averaged over the defect's own symmetry.", "known_error": "On about 4×4×4 k-points the main method (PBEsol, or RPBE in Fe, Co and Ni) missed 63 measured volumes of solutes and vacancies in elemental metals by just over 25% of their mean size on average, with every clear sign right, which narrowly fails a mark that was set beforehand. It was worst in iron and for both vacancies that were checked, whose contractions came out about twice the measured ones. No compound was checked. The series' departures from straight lines depend on the k-mesh, and are unsure.", "definitions": "Strain and stress are positive in tension. The conventional cell's a lies along x and its b in the plane of x and y, and tensors are listed as xx, yy, zz, yz, xz and xy. The elastic dipole is minus the formation energy's slope in the strain, with the atoms' chemical potentials fixed. The relaxation volume is that energy's slope in the pressure, where 1 Å³ is 6.24 meV/GPa. It's the crystal's change of volume at a fixed number of sites. An atom's listed neighbours are only its nearest, and may leave out bonds that are over about a tenth longer. Under biaxial strain the crystal is a film on the named plane with a free face, and under uniaxial stress a bar along the named direction with free sides, both by linear elasticity.", "notes": [], "host_crystal": {"space_group": "Fm-3m", "a_b_c_Å": {"PBEsol": [3.563, 3.563, 3.563], "r²SCAN": [3.576, 3.576, 3.576], "RPBE": [3.673, 3.673, 3.673]}, "volume_per_atom_Å3": {"PBEsol": 11.31, "r²SCAN": 11.43, "RPBE": 12.39}, "bulk_modulus_GPa": {"PBEsol": 168, "r²SCAN": 162, "RPBE": 124}, "elastic_constants_in_PBEsol_GPa": {"C11": 210, "C12": 148, "C44": 93}}, "structure_in_PBEsol": {"point_group_within_0.04_Å": "m-3m", "in_words": "One Pt has 12 Cu at 2.56 Å, and lies on a site of Cu, which in the perfect crystal has 12 neighbours at a mean 2.52 Å.", "nearest_atoms_Å": ["Pt 0.00 0.00 0.00", "Cu 1.81 1.81 0.00", "Cu 1.81 0.00 1.81", "Cu 1.81 0.00 -1.81", "Cu -1.81 1.81 0.00", "Cu -1.81 -1.81 0.00", "Cu 0.00 -1.81 -1.81", "Cu -1.81 0.00 1.81", "Cu 0.00 1.81 1.81", "Cu 0.00 -1.81 1.81", "Cu 1.81 -1.81 0.00", "Cu -1.81 0.00 -1.81", "Cu 0.00 1.81 -1.81"]}, "Bader_charges_and_volumes_in_PBEsol": "Pt -0.65 e and 16.8 Å³", "elastic_dipole_eV": {"PBEsol": [4.9, 4.9, 4.9, 0.0, 0.0, 0.0], "r²SCAN": [4.9, 4.9, 4.9, 0.0, 0.0, 0.0], "RPBE": [3.3, 3.3, 3.3, 0.0, 0.0, 0.0]}, "relaxation_volume_Å3": {"PBEsol": 4.6, "r²SCAN": 4.9, "RPBE": 4.3}, "slopes_of_the_formation_energy": {"meV_per_%_of_biaxial_strain": {"(1 1 1)": {"PBEsol": -62, "r²SCAN": -64, "RPBE": -43}}, "meV_per_%_of_strain_under_uniaxial_stress": {"[1 0 0]": {"PBEsol": -8, "r²SCAN": -8, "RPBE": -6}}}, "agreement_of_the_methods": "Each of the defect's volumes and slopes has 3 methods. Of the 3 that aren't close to zero, they agree on every sign, and their range is a median 27% of the largest size.", "series_in_PBEsol": {"hydrostatic_pressure": {"volume_change_%": [-1.5, 0.0, 1.5], "pressure_GPa": [2.62, 0.0, -2.42], "defect": {"change_in_formation_energy_meV": [76, 0, -70], "mean_distance_from_Pt_to_its_12_nearest_Cu_Å": [2.551, 2.564, 2.576]}}, "biaxial_strain_on_(1 1 1)": {"strain_%": [-2.0, -1.0, 0.0, 1.0, 2.0], "stress_GPa": [-7.39, -3.45, 0.0, 3.0, 5.59], "volume_change_per_unit_strain": 1.28, "defect": {"change_in_formation_energy_meV": [149, 69, 0, -56, -100], "mean_distance_from_Pt_to_its_12_nearest_Cu_Å": [2.545, 2.554, 2.564, 2.574, 2.583]}}, "uniaxial_stress_along_[1 0 0]": {"strain_%": [-1.0, 0.0, 1.0], "stress_GPa": [-0.84, 0.0, 0.92], "volume_change_per_unit_strain": 0.17, "defect": {"change_in_formation_energy_meV": [10, 0, -7], "mean_distance_from_Pt_to_its_12_nearest_Cu_Å": [2.563, 2.564, 2.565]}}}, "run_times": ["PBEsol relaxation, in the DFT code (108 atoms): 53 s on 16 vCPUs (AMD EPYC).", "PBEsol relaxation and search for lower states of the perfect supercell, in the DFT code (108 atoms): 97 s on 16 vCPUs (AMD EPYC).", "PBEsol relaxation and search for lower states, in the DFT code (108 atoms): 156 s on 16 vCPUs (AMD EPYC).", "PBEsol relaxations and searches for lower states under strain of the perfect supercell, in the DFT code, 3 runs (108 atoms): 188 to 778 s each on 16 vCPUs (AMD EPYC).", "PBEsol relaxations and searches for lower states under strain, in the DFT code, 3 runs (108 atoms): 418 to 1,067 s each on 16 vCPUs (AMD EPYC).", "r²SCAN relaxation and search for lower states of the perfect supercell, in the DFT code (108 atoms): 183 s on 16 vCPUs (AMD EPYC).", "r²SCAN relaxation and search for lower states, in the DFT code (108 atoms): 284 s on 16 vCPUs (AMD EPYC).", "RPBE relaxation and search for lower states of the perfect supercell, in the DFT code (108 atoms): 114 s on 16 vCPUs (AMD EPYC).", "RPBE relaxation and search for lower states, in the DFT code (108 atoms): 143 s on 16 vCPUs (AMD EPYC)."]}